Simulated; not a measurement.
{"formula": "LiHf2N3", "space_group": "Cmcm", "property": "band gap", "method": {"name": "HSE06, without phonons or spin–orbit coupling, but for the values that name the coupling", "program": "dft", "known_error": "In our tests on 150 semiconductors to which it gave 1 to 4 eV, HSE06 missed the measured gap by 0.3 eV on average, and was up to about 1 eV too narrow in ionic ones."}, "notes": ["The change that spin–orbit coupling makes to the gap is from HSE06 made self-consistent with it."], "caution": "The crystal's structure or ground state is in some doubt; see the notes after the results.", "structure": {"cell": {"a": 11.266, "b": 6.591, "c": 4.344}, "sites": [["Li", "4c", 0, 0.1316, 0.25], ["Hf", "8g", 0.1595, 0.6762, 0.25], ["N", "4c", 0, 0.8105, 0.25], ["N", "8g", 0.1831, 0.3524, 0.25]], "relaxed_in": "r²SCAN", "starting_structure": "a calculated one from the Materials Project"}, "values": {"band_gap_eV": 1.54, "gap_type": "direct", "valence_top_at": "Γ", "conduction_bottom_at": "Γ", "least_direct_gap_eV": 1.54, "band_gap_with_spin_orbit_eV": 1.52, "least_direct_gap_with_spin_orbit_eV": 1.52}, "ground_state": {"method": "r²SCAN", "program": "dft", "energy_above_hull_meV_per_atom": 116, "band_gap_eV": 0.94, "band_gap_with_spin_orbit_eV": 0.93, "magnetic_order": "none"}, "notes_on_the_results": {"notes": ["The remaining notes are on the crystal's structure and ground state.", "The crystal lies 116 meV per atom above another structure of this formula, one built by analogy with a form of LiPu₂N₃, in space group Immm."]}, "run_times": {"this_property": ["HSE06 single point with band energies (12 atoms, 90 k-points, bands at 5 k-points): 27 s on 16 vCPUs (AMD EPYC).", "HSE06 single point (12 atoms, 36 k-points): 8 s on 16 vCPUs (AMD EPYC).", "HSE06+SOC single point (12 atoms, 36 k-points): 50 s on 16 vCPUs (AMD EPYC).", "Together these used 23 vCPU-minutes."]}}